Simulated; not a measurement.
{"formula": "Bi2WO4(TeO3)2", "space_group": "C2/c", "property": "lattice thermal conductivity", "of": {"temperature_K": 600}, "method": {"name": "the phonons' Boltzmann equation with three-phonon, four-phonon and isotope scattering, and wave-like tunnelling between branches, on forces from r²SCAN+rVV10", "program": "The DFT code, phono3py 4.13 and FourPhonon 1.3, with our own scripts for the force constants", "known_error": "Our test against measurement left out runs that failed such a check."}, "notes": ["The crystal is taken as perfectly ordered, and any mixing of its elements on one kind of site, as in a solid solution, would usually lower the conductivity, and greatly if their masses differ widely.", "Wavevectors q are in the reciprocal axes of the conventional cell.", "The vibrations are calculated without spin–orbit coupling, which can shift them with such heavy atoms.", "The remaining notes are on the crystal's structure and ground state.", "Without spin–orbit coupling, a wide gap in r²SCAN+rVV10 of an oxide of Bi is typically within about 10% of the measured edge of absorption.", "With spin–orbit coupling a gap in r²SCAN+rVV10 is usually too narrow, so it needn't be nearer the real one than the gap without."], "caution": "Some of these results are doubtful; see the notes after them.", "structure": {"cell": {"a": 12.478, "b": 5.584, "c": 12.224, "beta": 91.19}, "sites": [["Bi", "8f", 0.0921, 0.2443, 0.0463], ["W", "4e", 0, 0.8142, 0.25], ["Te", "8f", 0.1928, 0.2682, 0.3581], ["O", "8f", 0.0021, 0.0961, 0.8998], ["O", "8f", 0.0761, 0.3942, 0.4383], ["O", "8f", 0.1101, 0.3849, 0.7409], ["O", "8f", 0.1156, 0.1096, 0.2453], ["O", "8f", 0.2186, -0.0024, 0.4499]], "relaxed_in": "r²SCAN+rVV10", "starting_structure": "a calculated one from the Materials Project"}, "values": {"conductivity_W_per_m_K": null}, "ground_state": {"method": "r²SCAN+rVV10", "program": "dft", "energy_above_hull_meV_per_atom": 0, "magnetic_order": "none"}, "notes_on_the_results": {"notes": ["The conductivity isn't settled, since much of the heat would pass by tunnelling between modes, which this method overestimates in a crystal of weakly bound layers, chains or molecules.", "The solution itself came to 1.33 W/(m K), as a mean over directions. That and the figures below may be far off, and count as no values. The force constants were fitted to the forces in 70 randomly displaced supercells, with Born charges found by perturbation theory with r²SCAN.", "By direction, the solution came to 1.16 W/(m K) along a, 1.38 along b and 1.44 along c. The lowest isn't settled, since much of it is tunnelling between modes, which this method overestimates across weakly bound layers or chains.", "The heat capacity is 2.72 MJ/(m³ K). In displacements as large as classical thermal motion's, the cubic forces are 21% of the harmonic ones. The strongest bonds set that figure, which says little of a loosely held atom. Over all the modes, most of which carry little heat, the phonons' widths are on average 5.4% of their frequencies. Four-phonon collisions make 15% of the scattering of those that carry the heat.", "Half of the heat is carried by phonons below 38 cm⁻¹, and nine tenths below 329, in a spectrum that reaches 894 and whose widest gap runs from 482 to 546. Half is carried by free paths of over 7.4 nm, in modes that hold 0.84% of the heat capacity. Half is carried by phonons that are faster than 1.9 km/s, and half by those that live longer than 3.8 ps. These medians follow whichever modes still carry the heat, so more scattering can raise them.", "By frequency, in steps of 100 cm⁻¹ from zero, the shares of the heat are 76, 7, 5, 4, 1, 1 and 2%, with 3% above 700. By branch, counted from the lowest at each wavevector, the first 6 carry 22, 24, 12, 5, 7 and 1%, and the other 84 together 28%.", "These are the 8 modes with the largest shares of the heat on this mesh of 162 wavevectors, each with its number of equivalent wavevectors, its frequency, speed and lifetime, and their joint share: branch 1 at q = (0, 0, 1/3), ×2, 18 cm⁻¹, 2.4 km/s, 19 ps, 3.7%; branch 3 at q = (0, 1/9, 0), ×2, 23 cm⁻¹, 3.4 km/s, 14 ps, 3.5%; branch 2 at q = (1/3, 1/9, 0), ×4, 22 cm⁻¹, 2.0 km/s, 16 ps, 3.2%; branch 1 at q = (1/3, 0, 0), ×2, 17 cm⁻¹, 2.2 km/s, 20 ps, 3.2%; branch 2 at q = (0, 1/9, 0), ×2, 16 cm⁻¹, 2.4 km/s, 23 ps, 2.7%; branch 3 at q = (1/3, 0, 0), ×2, 30 cm⁻¹, 2.9 km/s, 9.3 ps, 2.6%; branch 1 at q = (0, 1/9, 1/3), ×4, 22 cm⁻¹, 1.9 km/s, 10 ps, 2.1%; branch 1 at q = (1/3, 1/9, 0), ×4, 21 cm⁻¹, 2.1 km/s, 8.6 ps, 2.0%. The modes nearest Γ also stand for the longer waves that the mesh misses, so their shares, and those of the lowest frequencies, depend on the mesh. The four-phonon rates are sampled at random, so the lifetime and share of a mode that is scattered mostly that way can be far off.", "It would be 11% higher without four-phonon scattering, the same with one isotope of each element, and the same by relaxation times. Tunnelling between modes gives 43% of it, or 0.57 W/(m K), which is left out of the shares of the heat above. Our own correction for the longest sound waves, which phono3py's mesh samples poorly, gives 9% of the conductivity. In grains of 100 nm, whose walls scatter every phonon, it is 1.23 W/(m K), or 92% as much. That includes 0.57 W/(m K) of tunnelling, which was calculated again with the walls' scattering added to the modes' widths. Of the heat in those grains, tunnelling aside, half is carried below 43 cm⁻¹ and nine tenths below 361, and the lowest three branches carry 53%. Tunnelling isn't calculated again for the mean values without four-phonon scattering and with one isotope of each element, but is held at 0.57 W/(m K).", "By the fitted force constants, the lowest optical mode at Γ is 43 cm⁻¹, moving the atoms mostly along b, with 64% of its kinetic energy on Bi, 17% on Te and 15% on O; and the lowest mode of the waves that double the cell, at q = (0, 0, 1/2), is 26 cm⁻¹, with 47% of its kinetic energy on Bi, 21% on Te, 16% on W and 16% on O. Under 40 cm⁻¹ the fit can be off by tens of cm⁻¹, and can hide a weak instability. A mode can be low because its atoms are heavy, so these shares needn't show which atom is held most loosely.", "At 600 K its phonons are strongly damped. Heat then also shifts their frequencies, which is left out, and can change the value by a third or more.", "A separate calculation of its harmonic spectrum, by frozen waves, found no imaginary mode at its own wavevectors.", "The remaining notes are on the crystal's structure and ground state.", "The ground state's band edges weren't searched for again with spin–orbit coupling, so its gap with that may be too wide."]}, "run_times": {"this_property": ["Drawing of randomly displaced supercells: 3 s on 4 vCPUs (AMD EPYC).", "r²SCAN+rVV10 single point, 74 runs: from 8 s (90 atoms, 3 k-points) to 64 s (150 atoms, 6 k-points) on 16 vCPUs (AMD EPYC), summing to 23 min.", "r²SCAN DFPT permittivity and Born charges with their ground state (30 atoms, 24 k-points, further k-points of its own for the field's response): 24 s on 16 vCPUs (AMD EPYC).", "phono3py and FourPhonon, phonon Boltzmann transport with three-phonon scattering and randomly sampled four-phonon processes, after a fit of force constants to given forces (30 atoms, 162 three-phonon q-points): 8.1 min on 16 vCPUs (Intel Xeon).", "Together these used 8.5 vCPU-hours."]}}